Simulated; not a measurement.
{"step": "CH3N* → CH3* + N*", "face": "CoSi₂(110)", "about": "Part of a network of reactions for the thermal atomic layer deposition of CoSi2 on itself. The slab was cut from the crystal at rev-vdW-DF2's lattice (a = 5.349 Å), and is 7.6 Å thick, with its lowest 60% of atoms held and Co and Si outermost. In rev-vdW-DF2 its surface energy is 16% above that of the lowest face that was tried, (111), at chemical potentials midway between those of the film's equilibria with its two neighbouring solids. In rev-vdW-DF2's tests of this slab with Cl, CO and an adatom, a finer k-mesh than the energies' moved an energy of adsorption by up to 0.03 eV (1.8%), a wider cell (where the site was the same) by 0.02 eV (1.3%), and more held layers by 0.03 eV (1.8%), where the percentages are of those energies' mean size.", "method": "Plane-wave PAW DFT in our DFT code. rev-vdW-DF2 made the structures and vibrations, from starts that learned potentials proposed, and r²SCAN+rVV10, optB88-vdW and RPBE are single points on those structures. optB88-vdW is close kin to rev-vdW-DF2, so their agreement shows little, and RPBE has no dispersion, so it binds large fragments too weakly. A star marks what is adsorbed. Each fragment is alone in its cell on a clean face, where a film that grows is crowded and rough. Energies are electronic, with no zero-point energy unless they say so. The slab is Co30Si60, with its lowest 54 atoms held, in a cell of 1.21 nm² by 25 Å, with a dipole correction. Its k-mesh is 2×2 shifted for structures and 3×3 shifted for energies, which are extrapolated from a Gaussian smearing of 0.2 eV. Each energy had a search for lower electronic states. rev-vdW-DF2's also tested for a magnet, and the other methods have spin only where it found one. Wavenumbers are with the slab held still, so by the reduced mass the stretch of a bond to one of its atoms is too low, by up to about half where that atom is much the lighter. Reactants and products are each at their lowest found, and apart, from runs that aren't among those timed here. Atoms count as bonded within 1.22 times the sum of their covalent radii plus 0.1 Å, and hollows of different stacking aren't told apart.", "search": "The learned potential PET-MAD began 18 scans and 40 guesses with the bonds half made, and refined the lowest, which it also tried at 24 other places. Another learned potential climbed from 32 copies of the lowest tops. DFT tried 2 of the lowest paths, and a lower one may exist. Moves between sites and conformers are taken to be faster than the step. One calculator jumped between all these structures, which is the likely cause of any warning on its trajectory's energy.", "known_errors": ["Against 15 barriers of small molecules on Ru, Rh, Ir and NiAl, derived from measurements (three are those of functionals that match molecular beams, one of them RPBE), the mean absolute error was 0.41 eV (46% of the mean size) in rev-vdW-DF2, 0.50 (55%) in r²SCAN+rVV10, 0.35 (39%) in optB88-vdW and 0.16 (18%) in RPBE. On average rev-vdW-DF2 put the 7 from the gas 0.56 eV (77%) too low, the 5 splittings on the surface 0.29 eV (31%) too low and the 3 recombinations 0.28 eV (22%) too high. In rev-vdW-DF2, 29 differences between them of over 0.2 eV (0.87 on average) were 58% off, and 86% had the right sign. So rev-vdW-DF2 missed our pass mark (0.2 eV and 25%, with differences under 50% off and 85% right in sign). RPBE met it. Trends between faces are barely tested. No measured case had a halogen, a precursor or a large ligand, or was on Mo or a silicide.", "A random 162 steps were searched again on PET-MAD alone, about three times as hard and from another seed. In rev-vdW-DF2 its top was over 0.1 eV lower (about 14% of a typical barrier) in 24, and that much higher in 11. Only 10 of the lower ones were converged saddles that lead to the products, and those were at most 0.5 eV lower.", "As a test of the program alone, VASP made r²SCAN+rVV10 single points on the same structures for 1099 steps of smaller fragments without spin. Its barriers differed from our DFT code's by a mean 0.004 eV (0.6% of their mean size), and by at most 0.03."], "outcome": "The top is a saddle that was converged on DFT's forces, with a negative curvature along its mode. DFT relaxations from its two sides gave the structures before and after it. Those could stop at 0.05 eV/Å, so either may be a shelf and no true minimum.", "top_above_the_reactants_eV": {"rev-vdW-DF2": 2.34, "r²SCAN+rVV10": 2.53, "optB88-vdW": 2.25, "RPBE": 2.5, "range": "0.28 eV, 12% of their mean size (0.28 eV without RPBE)"}, "reaction_energy_eV": {"rev-vdW-DF2": 0.57, "r²SCAN+rVV10": 0.44, "optB88-vdW": 0.5, "RPBE": 0.71, "range": "0.27 eV, 49% of their mean size (0.13 eV without RPBE)", "signs": "agree"}, "rates": {"about": "By transition-state theory, at kT/h over the highest in free energy of the top and the two sides, with no tunnelling, diffusion or count of equivalent paths. Where two fragments meet, a constant is per site, and is to be multiplied by both coverages. The adsorbate's atoms vibrate harmonically on a rigid slab, with imaginary modes and those under 50 cm⁻¹ raised to that, which understates the entropy of what is loosely bound.", "°C": [200, 300, 400], "forward": {"rev-vdW-DF2_zero_point_change_to_the_top_eV": -0.11, "rev-vdW-DF2_prefactor_over_the_top_at_300_°C_per_s": "3.7e+12", "log10_rate_constant_per_s": {"rev-vdW-DF2": [-11.3, -7.0, -4.1], "r²SCAN+rVV10": [-13.3, -8.7, -5.5], "optB88-vdW": [-10.3, -6.2, -3.4], "RPBE": [-12.9, -8.4, -5.2], "range": [3.0, 2.5, 2.1], "range_without_RPBE": [3.0, 2.5, 2.1]}}, "backward": {"rev-vdW-DF2_zero_point_change_to_the_top_eV": -0.04, "rev-vdW-DF2_prefactor_over_the_top_at_300_°C_per_s": "9.1e+12", "log10_rate_constant_per_s": {"rev-vdW-DF2": [-5.6, -2.3, 0.0], "r²SCAN+rVV10": [-9.0, -5.1, -2.4], "optB88-vdW": [-5.3, -2.1, 0.2], "RPBE": [-5.7, -2.4, -0.1], "range": [3.7, 3.0, 2.6], "range_without_RPBE": [3.7, 3.0, 2.6]}}}, "in_rev-vdW-DF2": {"apart": {"CH3N*": "N to 2 Si", "CH3*": "C to 1 Si", "N*": "N to 1 Co and 2 Si"}, "along_the_path": {"before": {"eV_against_the_top_on_the_structures_mesh": -1.54, "parting_C1–N5_Å": 1.49, "bonded": "N to 1 Co and 2 Si"}, "top": {"eV_against_the_top_on_the_structures_mesh": 0.0, "parting_C1–N5_Å": 2.0, "bonded": "C to 1 Co; N to 1 Co and 2 Si"}, "after": {"eV_against_the_top_on_the_structures_mesh": -0.82, "parting_C1–N5_Å": 2.77, "bonded": "C to 1 Co; N to 1 Co and 2 Si"}}, "at_the_top": {"bonds_to_the_slab_Å": {"C1–Co(s)": [2.07], "N5–Si(s)": [1.78, 1.79], "N5–Co(s)": [1.86]}, "own_bonds_Å": {"C1–H2": 1.09, "C1–H3": 1.11, "C1–H4": 1.09}, "bader_charge_e": -1.62, "bader_charges_e": {"C1": -0.09, "H2": 0.05, "H3": 0.06, "H4": 0.05, "N5": -1.69}, "work_function_eV": {"clean": 5.09, "with_it": 4.7}, "d_band_centre_of_the_bonded_atoms_when_clean_eV": -1.17, "largest_move_of_a_slab_atom_Å": 0.64, "wavenumbers_cm-1": "594i 58 166 206 311 525 562 690 820 1124 1331 1379 2850 3042 3112", "structure_Å": "C1 0.00 0.00 2.12; H2 -0.58 -0.80 2.59; H3 -0.52 0.98 2.23; H4 1.04 0.04 2.45; N5 0.32 -1.10 0.48; Co(s) -0.31 0.63 0.17; Si(s) 1.98 -1.65 0.12; Si(s) -0.66 -2.55 0.10"}}, "run_times": ["a search for a fragment's poses with the learned potential PET-MAD (95 atoms): 383 s on 16 vCPUs (Intel Xeon).", "a search for a step's saddles with the learned potential PET-MAD (95 atoms): 2,318 s on 16 vCPUs (Intel Xeon).", "rev-vdW-DF2 search for a saddle and its ends in our DFT code, with the learned potential PET-MAD choosing the steps, 2 runs (95 atoms): 765 to 1,117 s each on 16 vCPUs (AMD EPYC, Intel Xeon).", "rev-vdW-DF2 relaxation of a slab in our DFT code (90 atoms): 25 s on 16 vCPUs (AMD EPYC).", "rev-vdW-DF2 single point on a slab in our DFT code, with a search for lower electronic states, 3 runs (90 to 95 atoms): 59 to 866 s each on 16 vCPUs (AMD EPYC, Intel Xeon).", "r²SCAN+rVV10 single point on a slab in our DFT code, with a search for lower electronic states, 2 runs (90 to 95 atoms): 125 to 132 s each on 16 vCPUs (AMD EPYC).", "optB88-vdW single point on a slab in our DFT code, with a search for lower electronic states, 2 runs (90 to 95 atoms): 77 to 154 s each on 16 vCPUs (Intel Xeon).", "RPBE single point on a slab in our DFT code, with a search for lower electronic states, 2 runs (90 to 95 atoms): 38 to 44 s each on 16 vCPUs (AMD EPYC).", "searches for saddles and their ends with a learned potential, and not DFT (95 atoms): 22 s on one shared H100.", "rev-vdW-DF2 force constants of an adsorbate by finite differences in our DFT code (95 atoms): 435 s on 16 vCPUs (AMD EPYC)."]}